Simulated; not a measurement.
{"formula": "Pd2Al3", "space_group": "P-3m1", "property": "pair of antisites", "of": {"defect": "Al and Pd on each other's sites", "charge": 0}, "method": {"name": "r²SCAN supercell, relaxed in a fixed cell", "program": "dft", "known_error": "It wasn't checked against measurement; in seven tests a larger cell changed it by up to 0.34 eV, and may change it by more where the two atoms aren't neighbours or leave their sites."}, "notes": ["Two nearby atoms of unlike elements, from among Al and Pd, were exchanged in a supercell of 60 atoms that repeats every 9.9 Å, and all atoms were relaxed in the fixed cell.", "An element's sites are numbered in the order in which the structure lists them."], "structure": {"cell": {"a": 4.223, "c": 5.149}, "sites": [["Pd", "2d", "1/3", "2/3", 0.1568], ["Al", "1a", 0, 0, 0], ["Al", "2d", "1/3", "2/3", 0.6459]], "relaxed_in": "r²SCAN", "starting_structure": "a calculated one from the Materials Project"}, "values": {"energy_to_exchange_two_nearby_atoms_eV": 1.99}, "ground_state": {"method": "r²SCAN", "program": "dft", "energy_above_hull_meV_per_atom": 0, "magnetic_order": "none"}, "notes_on_the_results": {"notes": ["The cheapest pair is Al2–Pd (2.52 Å), whose exchange takes 1.99 eV.", "The mean distance to the atoms that were nearest to each site goes from 2.61 to 2.77 Å with Pd on Al2's site and from 2.60 to 2.64 Å with Al on Pd's site.", "A learned potential (PET-OMat) gave DFT its first guesses, and found no other low minimum by pushing the atoms around this pair, leaving aside any in which it goes back. Also relaxed: Al2–Pd (2.64 Å), 0.40 eV higher; Al2–Pd (2.63 Å), 0.48 eV higher; Al1–Pd (2.57 Å), 0.77 eV higher."]}, "run_times": {"this_property": ["The learned potential PET-OMat, relaxations of a supercell with an antisite pair (60 atoms, 4 defect positions): 35 s on 16 vCPUs (AMD EPYC).", "r²SCAN relaxation in a fixed cell, 5 runs (60 atoms, 3×3×3 k-mesh): from 58 s (3 steps) to 2.8 min (4 steps) on 16 vCPUs (AMD EPYC), summing to 9.2 min.", "r²SCAN single point, 9 runs (60 atoms): from 62 s to 6.5 min (both of those: 3×3×3 k-mesh, spin-polarised) on 16 vCPUs, summing to 21 min.", "r²SCAN single point, 2 runs (5 atoms): 2 s (324 k-points) and 18 s (1,920 k-points) on 4 vCPUs (AMD EPYC).", "Together these used 8.3 vCPU-hours.", "Its runs, timed or not, include those on the perfect crystal."]}}